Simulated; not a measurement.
{"formula": "MnScCr2Se6", "space_group": "R3", "property": "plasma frequency and Fermi velocity", "method": {"name": "r²SCAN", "program": "The DFT code and BoltzTraP2 26.3.1", "known_error": "In our tests on 28 metals, its plasma frequencies missed the measured ones by 13% in the median and were mostly too high, most of all in the magnets Fe and FeSn, at 1.7 and 2.6 times the measured."}, "notes": ["BoltzTraP2 interpolated the bands from 464 irreducible k-points. The sums over the Fermi surface are at 300 K, without spin–orbit coupling. The plasma frequency is Drude's, unscreened. All electrons are taken to have one mean free path λ, which isn't calculated. Correlations that make electrons heavier are left out.", "These are the figures of the magnetic order that is given, and can change much with that order.", "The remaining notes are on the crystal's structure and ground state.", "Without a U, r²SCAN can turn an insulating sulfide or selenide with moments into a metal, as r²SCAN did GaV₄S₈ in our tests, though most such metals had no gap in HSE06 either.", "r²SCAN can give a metal moments that are too large, or that the real one lacks, and can choose the wrong order."], "caution": "The crystal's structure or ground state is in some doubt; see the notes after the results.", "values": {"plasma_frequency_eV": 0.97, "rms_fermi_velocity_1e5_m_per_s": 1.47, "resistivity_times_mean_free_path_1e-16_ohm_m2": 82.2, "lowest_plasma_frequency_eV": 0.92, "highest_plasma_frequency_eV": 1.05, "resistivity_times_mean_free_path_along_best_axis_1e-16_ohm_m2": 73.2, "resistivity_times_mean_free_path_along_worst_axis_1e-16_ohm_m2": 87.6, "spin_polarisation_of_current_percent": 100}, "structure": {"cell": {"a": 6.483, "c": 17.591}, "sites": [["Mn", "3a", 0, 0, 0], ["Sc", "3a", 0, 0, 0.4991], ["Cr", "3a", 0, 0, 0.1868], ["Cr", "3a", 0, 0, 0.6845], ["Se", "9b", 0.0175, 0.3446, 0.2624], ["Se", "9b", 0.0333, 0.6841, 0.7594]], "relaxed_in": "r²SCAN", "starting_structure": "a calculated one from the Alexandria database"}, "ground_state": {"method": "r²SCAN", "program": "dft", "energy_above_hull_meV_per_atom": 100, "magnetic_order": "ferromagnetic"}, "notes_on_the_results": {"notes": ["The plasma frequency is 0.92 eV in the ab plane and 1.05 along c, with a root mean square of 0.97.", "The resistivity times λ is 87.6 × 10⁻¹⁶ Ω m² in the ab plane and 73.2 along c, with a harmonic mean of 82.2.", "The mean plasma frequency is 0.97 eV for the majority spin and 0.00 eV for the minority spin, which add in squares. In these sums the two spins have 0.36 and 0.00 states per eV and atom. With one relaxation time, the current's spin polarisation is 100%, in favour of the majority spin.", "The remaining notes are on the crystal's structure and ground state.", "The Mn ions lie on a symmetry axis and, by a rough count from the net moment, may have their d level partly filled, and no run started from a Jahn–Teller distortion that alternates from ion to ion. So r²SCAN could have missed a gap that needs such a distortion, or an order of the orbitals or charges."]}, "run_times": {"this_property": ["r²SCAN single point with band energies, 5 runs (10 atoms, 432 k-points, spin-polarised): from 29 s (bands at 60 k-points) to 74 s (bands at 320 k-points) on 16 vCPUs (AMD EPYC), summing to 4.8 min.", "BoltzTraP2, band interpolation and Boltzmann transport, 3 runs (10 atoms): from 3 s (8 bands, 60 irreducible k-points) to 3 s (8 bands, 464 irreducible k-points) on 4 vCPUs (AMD EPYC), summing to 9 s.", "Together these used 77 vCPU-minutes."]}}